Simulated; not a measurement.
{"property": "migration barrier, by several methods", "host": "BN", "host_structure": "zinc-blende", "defect": "interstitial Ge", "charge": 0, "unpaired_electrons": 0, "definition": "The highest point of the lowest path that was found on which the guest can travel without end in at least one direction, counted from the defect's lowest form (a form is a relaxed local minimum), at a fixed charge and spin. As for diffusion in equilibrium, the path needn't pass through that form, though a guest that starts there has to get out of it first. The guest may take a host atom's site while that atom stays beside it (within 3.3 Å for the lowest form, unless the path has a lower one, and about 4.7 Å on the way, or 0.3 Å more in the larger cell). It leaves out the energy to form the defect, and any trapping at others. That path is r²SCAN's, for travel in all three dimensions. A rough first look in r²SCAN tried the charges +4, +2 and 0. This one was taken as the lowest of those over part of the gap. It needn't be the stable one at a given Fermi level.", "in_every_method": "The structures are r²SCAN's, in fixed supercells on the host's r²SCAN lattice, and the other methods' values are at those. A method shares the doubts of those that it builds on. There is no zero-point, thermal or spin–orbit term, and the two functionals have no added dispersion term. The values are for supercells with no spin polarisation, and a state with opposite moments on two parts of the defect can be lower.", "check_against_measurements": "Only the two functionals were set against measurements of anything like this defect. The search can miss a lower form or path, which no later method would mend, and a measured barrier can include trapping or be along a harder direction.", "methods": [{"method": "r²SCAN", "program": "dft", "how": "Plane-wave PAW DFT, on the host's r²SCAN lattice, with the supercell fixed and all atoms free. Forms were relaxed from many starts and joined by climbing-image elastic bands, in r²SCAN at 420 eV, in 128 sites with one mean-value k-point. The search then went on from its low forms and hops in 432 sites with the Γ point. In all it took 235 relaxations and 225 bands in r²SCAN. r²SCAN's barrier is from single points on the deciding structures, at 520 eV with one mean-value k-point. Those runs were made earlier, and aren't among the times below.", "known_error": "It missed 10 loosely measured barriers of interstitials, most in nitrides, by 0.43 eV on average (at worst 1.15 too low).", "barrier_eV": 6.01}, {"method": "HSE06", "program": "dft", "how": "r²SCAN's value, plus the change from r²SCAN to HSE06 in self-consistent single points, in 128 sites at 520 eV with one mean-value k-point.", "known_error": "With its own structures it did about as well as r²SCAN on those.", "barrier_eV": 6.1}, {"method": "RPA+ on r²SCAN's orbitals", "program": "dft", "how": "r²SCAN's value, plus the change from r²SCAN to exact exchange with random-phase correlation and a local short-range correction, evaluated once on r²SCAN's orbitals. That is for the whole cell of 128 sites at 500 eV, without the cores' correlation, at the one k-point (½, ½, 0).", "known_error": "It wasn't checked on this sort of defect, and was no nearer than r²SCAN to other guests' measured barriers. Another k-point moved its change by up to 0.24 eV in a test with a small gap, and by 0.03 or less in four others.", "barrier_eV": 6.15, "each_run_with_its_scf": ["15.7 minutes on 32 vCPUs, with 22 GiB", "16.0 minutes on 32 vCPUs, with 22 GiB"]}, {"method": "RPA+ on HSE06's orbitals", "program": "dft", "how": "HSE06's value, plus the change from HSE06 to exact exchange with random-phase correlation and a local short-range correction, evaluated once on HSE06's orbitals. That is for the whole cell of 128 sites at 500 eV, without the cores' correlation, at the one k-point (½, ½, 0).", "known_error": "It wasn't checked on this sort of defect, and was no nearer than r²SCAN to other guests' measured barriers. Other k-points moved its change by up to 0.05 eV in five hops in Si and Ge.", "barrier_eV": 6.16, "each_run_with_its_scf": ["14.8 minutes on 32 vCPUs, with 27 GiB", "15.2 minutes on 32 vCPUs, with 28 GiB"]}, {"method": "CCSD(T) embedded in RPA+", "program": "dft", "how": "The value in RPA+ on HSE06's orbitals, plus the change when coupled cluster with singles, doubles and perturbative triples replaces it for 70 electrons on and around 1 Ge, 3 B and 7 N, in the same cell and at the same k-point. It keeps about 8 to 11 virtual natural orbitals for each occupied one, with an MP2 correction for more. The rest of the crystal stays in RPA+.", "known_error": "It wasn't checked on this sort of defect, and was no nearer than r²SCAN to other guests' measured barriers. A larger region or more virtual orbitals moved it by up to 0.03 eV in five simple closed-shell hops.", "doubts": ["Some of these results are doubtful; see the notes after them."], "barrier_eV": 6.13, "each_run_with_its_scf_and_rpa": ["54.9 minutes on 32 vCPUs, with 34 GiB", "55.4 minutes on 32 vCPUs, with 34 GiB"], "notes_on_the_results": {"doubts": ["The region's orbitals weren't clearly set apart from the rest in both structures, so the two regions may not be alike."]}}], "warnings_in_those_runs": {"correlation_precision": "With these settings, the correlated method runs partly below double precision."}, "structures": {"about": "r²SCAN's places in the smaller cell, in Å, of the atoms near the change, at the minimum and then at the saddle, where like atoms are paired by nearness. The saddle needn't lie beside the minimum, so the arrows needn't show a single hop, and an atom's periodic image may be nearer to the guest than the place that is shown. A star marks CCSD(T)'s region.", "unit_cell_ang": [[3.61, 0.0, 0.0], [0.0, 3.61, 0.0], [0.0, 0.0, 3.61]], "supercell_ang": [[0.0, 7.219, 7.219], [7.219, 0.0, 7.219], [7.219, 7.219, 0.0]], "atoms": ["Ge* 0.00 0.00 0.00 → -0.22 0.75 -0.17", "B* -1.32 -1.33 0.59 → -0.06 -1.01 0.24", "B* -1.60 -1.60 -0.81 → -1.70 -1.60 -0.11", "N* -2.55 -2.55 -1.20 → -2.51 -2.50 -0.99", "N* -0.73 -0.73 -1.54 → -0.69 -0.97 -1.14", "N* 1.31 -0.78 0.95 → 1.27 -0.85 0.85", "N* -0.58 -2.55 1.03 → -0.62 -2.46 0.79", "N* -2.55 -0.58 1.03 → -2.49 -0.64 0.81", "N* -0.78 1.31 0.95 → -0.77 1.33 1.34", "B* 0.30 -1.62 1.84 → 0.27 -1.58 1.87", "N* 1.16 1.16 -1.04 → 1.26 1.25 -1.06", "B -1.60 2.08 -0.06 → -1.63 2.08 -0.24", "B -1.62 0.30 1.84 → -1.58 0.27 1.86", "B -1.57 -3.43 -1.99 → -1.57 -3.39 -1.89", "B -3.44 -1.57 -1.99 → -3.38 -1.56 -1.90", "B -1.61 0.27 -2.09 → -1.58 0.27 -1.89", "B 0.27 -1.61 -2.09 → 0.26 -1.68 -1.98", "B 0.23 2.04 -1.90 → 0.26 2.11 -1.95", "B 2.08 -1.60 -0.06 → 2.12 -1.65 -0.09", "N -0.65 -0.65 2.71 → -0.65 -0.68 2.69", "N 1.11 -2.45 -0.99 → 1.18 -2.53 -1.02", "B -1.56 -3.40 1.78 → -1.58 -3.37 1.74", "B -3.40 -1.56 1.78 → -3.39 -1.55 1.72", "B 0.23 -3.36 -0.05 → 0.27 -3.42 -0.11", "B -3.36 -3.36 -0.11 → -3.39 -3.37 -0.08", "N -0.65 -2.53 -2.89 → -0.66 -2.51 -2.83", "N -2.54 -0.65 -2.90 → -2.47 -0.67 -2.80", "N -0.67 2.94 -0.98 → -0.67 3.03 -1.04", "B 0.23 2.08 1.75 → 0.24 2.12 1.90", "B -3.36 0.23 -0.05 → -3.41 0.26 -0.09", "N -2.45 1.12 -0.99 → -2.58 1.15 -1.05", "N -2.47 -2.47 2.66 → -2.47 -2.45 2.61", "B 2.03 2.04 -0.09 → 2.07 2.08 -0.08", "N -0.67 1.18 -2.86 → -0.66 1.15 -2.81", "B 2.08 0.23 1.75 → 2.04 0.23 1.72", "N 1.14 2.95 0.81 → 1.13 2.95 0.83", "B 2.04 0.24 -1.90 → 2.05 0.23 -1.88", "N -0.67 -4.25 -0.99 → -0.66 -4.28 -0.99", "N -4.26 -0.67 -0.99 → -4.28 -0.67 -0.99", "N -4.25 -2.46 0.81 → -4.28 -2.46 0.82", "N -2.46 -4.25 0.81 → -2.46 -4.26 0.82", "B -1.58 -1.58 -3.75 → -1.57 -1.58 -3.70", "B -1.56 -1.56 3.56 → -1.57 -1.57 3.55", "N 1.18 -2.50 2.69 → 1.16 -2.50 2.65", "N 1.14 1.14 2.63 → 1.17 1.14 2.66", "B 0.24 3.84 -0.08 → 0.22 3.86 -0.08", "N 1.18 -0.67 -2.86 → 1.14 -0.68 -2.80", "N 2.94 -0.67 -0.98 → 2.95 -0.68 -0.98", "N 2.94 1.14 0.81 → 2.94 1.14 0.82", "N -2.50 2.96 0.82 → -2.47 2.95 0.81"]}, "run_times": ["r²SCAN single point, in the DFT code, 2 runs (129 atoms): 7 to 8 s each on 16 vCPUs (AMD EPYC).", "HSE06 single point, in the DFT code, 2 runs (129 atoms): 21 to 24 s each on 16 vCPUs (AMD EPYC).", "RPA+ single point on r²SCAN's orbitals, in the DFT code, 2 runs (129 atoms): 943 to 965 s each on 32 vCPUs (AMD EPYC).", "RPA+ single point on HSE06's orbitals, in the DFT code, 2 runs (129 atoms): 890 to 915 s each on 32 vCPUs (AMD EPYC).", "CCSD(T) within RPA+ single point on HSE06's orbitals, in the DFT code, 3 runs (129 atoms): 2,715 to 3,323 s each on 32 vCPUs (AMD EPYC)."]}